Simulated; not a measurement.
{"title": "Dissociative adsorption, on bare InAs(110): SiMe₃(NMe₂) dissociates at its bond to NMe₂", "sort": "dissociative adsorption", "process": "Steps of this sort occur in an inhibitor's adsorption for area-selective deposition. These molecules and this surface are one of many combinations that were calculated for comparison, and need not be a working process.", "equation": "SiMe₃(NMe₂) → SiMe₃* + NMe₂*", "notation": "A star marks what is bound to the surface. Me is methyl and NMe₂ is dimethylamido.", "surface": "bare InAs(110)", "molecules": ["SiMe₃(NMe₂), (dimethylamino)trimethylsilane (DMATMS)"], "series": [{"series": "on several surfaces: SiMe₃(NMe₂) dissociates at its bond to NMe₂", "what_changes": "the surface", "here": "bare InAs(110)"}], "method": {"slab": "The slab was cut from the bulk crystal, with 5 atomic layers and a bare, relaxed back. The lowest 2 are held. The cell has r²SCAN+rVV10's own lattice constants. For this record DFT relaxed all but the 24 held atoms of the slab's 60 (In₃₀As₃₀), in a periodic cell of 12.90 by 12.16 Å at 90° (1.57 nm²) that is 27.5 Å high.", "dft": "Plane-wave PAW DFT in our DFT code, with a cutoff of 510 eV (around which the plane waves fade out), a 2×2 mesh of k-points shifted from Γ by 0.5 and 0.5 of a step, Gaussian smearing of 0.01 eV and a dipole correction. Each gas is one molecule in a box, at the same cutoff. Structures were converged on r²SCAN+rVV10's own forces, to 0.03 eV/Å unless a doubt says otherwise, by our optimiser, in which a learned potential only chooses the next point. Each energy is then a single point with a search for lower electronic states, magnetic ones included. The values in HSE06-D3(BJ), rev-vdW-DF2 and RPBE are such single points on r²SCAN+rVV10's structures, and not those methods' own minima or saddles. RPBE has no dispersion term, so can put a state that dispersion binds, as it does a large adsorbed molecule, far too high.", "search": "Paths were searched with the potential PET-MAD (PET-MAD-S 1.6, learned from r²SCAN without spin), with D3(BJ) added. From 2 choices of reacting atoms it relaxed 221 poses with the bonds half made, tried to climb from 33 of them to saddles, and drove the bonds from 20 other starts, and found 34 paths, repeats included. The choices were of these sorts: with the molecule's Si brought to an As atom bonded to three In, and its N to an In atom bonded to three As, across the bond between those; with the molecule's Si brought to an As atom bonded to four In, and its N to an In atom bonded to three As, across the bond between those. A second learned potential made 137 further searches for saddles and relaxed 200 poses of the adsorbed gas. The path that is given began as the second potential's proposal. 5 of the lowest paths were then tried in DFT. The record gives one that runs downhill from the gas if there is one, and otherwise the lowest, preferring those without side reactions. Each saddle has a negative curvature in DFT, and was followed down on both sides. A lower path, or another reaction altogether, may exist. Any barrier between the gas and the path's start wasn't searched for in DFT.", "zero_point_terms": "They are harmonic, from the vibrations of 13 atoms at and around the reacting bonds, with all the others held. Each is for r²SCAN+rVV10's own states, and needn't suit a method whose value is between others. None is given for a value whose free molecule isn't wholly among those atoms.", "warnings": "The optimiser's points go through the program's interface for dynamics, which can warn of a trajectory's energy whenever the search jumps to an unrelated structure. A real change of electronic state at a given structure shows against its single point, and is then listed as a doubt."}, "known_errors": ["This sort of step missed our check against measurements. Against 2 measured activation energies of water's and methanol's sticking on Si(001), with zero-point terms added, r²SCAN+rVV10 was off by 0.45 eV on average (123% of their mean size), and too low in each. On the same structures the error was 0.27 eV (74%) in HSE06-D3(BJ), 0.33 eV (92%) in rev-vdW-DF2, 0.15 eV (40%) in RPBE. An apparent activation energy of sticking is only a rough measure of the saddle's energy from the gas. No precursor was checked.", "In 97 random steps of this kind, searched with one potential, a second search with twice the tries found a path more than 0.1 eV lower, or one with no barrier, in 16, where barriers averaged 0.9 eV. Three slower ones hadn't ended, and neither search can find a mechanism that wasn't among its routes.", "On our structures, mostly of non-metals, VASP's single points repeated 133 of r²SCAN+rVV10's barriers to 0.008 eV on average (1% of their mean size), and 159 reaction energies to 0.012 eV (1%). A finer k-mesh moved such values by under 0.01 eV on average (under 1%), and by 0.17 eV at most.", "Energies are electronic ones, extrapolated to no smearing, with no zero-point, thermal or entropy terms and no spin–orbit coupling. They hold for this slab and coverage, and the slab's size wasn't varied for this case."], "reacting_bonds": {"site_and_mechanism": "with the molecule's Si brought to an As atom bonded to three In, and its N to an In atom bonded to three As, across the bond between those", "bonds_to_form": ["Si61–As55", "N75–In49"], "bonds_to_break": ["Si61–N75"], "bonds_free_to_break_or_stay": ["As55–In49"]}, "outcome": "One saddle was found on the path.", "values": [{"quantity": "barrier", "definition": "The energy of the saddle less that of the path's start.", "eV": {"r²SCAN+rVV10": 1.63, "HSE06-D3(BJ)": 1.56, "rev-vdW-DF2": 1.54, "RPBE": 1.6}, "agreement": "The slab's 3 methods with dispersion span 0.09 eV, or 6% of r²SCAN+rVV10's value.", "zero_point_term_to_add_eV": {"r²SCAN+rVV10": -0.03}}, {"quantity": "saddle's energy from the gas", "definition": "The energy of the saddle less that of the reactants apart. It's negative where the saddle lies below the gas's level.", "eV": {"r²SCAN+rVV10": 0.51, "HSE06-D3(BJ)": 0.33, "rev-vdW-DF2": 0.66, "RPBE": 1.91}, "agreement": "The slab's 3 methods with dispersion agree on the sign, and span 0.33 eV, or 65% of r²SCAN+rVV10's value. RPBE, without dispersion, has the same sign as r²SCAN+rVV10."}, {"quantity": "reverse barrier", "definition": "The energy of the saddle less that of the path's end.", "eV": {"r²SCAN+rVV10": 0.81, "HSE06-D3(BJ)": 0.92, "rev-vdW-DF2": 0.77, "RPBE": 0.91}, "agreement": "The slab's 3 methods with dispersion span 0.15 eV, or 19% of r²SCAN+rVV10's value.", "zero_point_term_to_add_eV": {"r²SCAN+rVV10": -0.01}}, {"quantity": "largest rise", "definition": "Each method's own largest rise from one state to a later one, between the reactants and the products, among the states that it calculated. In r²SCAN+rVV10 it's from the path's start to the saddle.", "eV": {"r²SCAN+rVV10": 1.63, "HSE06-D3(BJ)": 1.56, "rev-vdW-DF2": 1.54, "RPBE": 1.91}, "agreement": "The slab's 3 methods with dispersion span 0.09 eV, or 6% of r²SCAN+rVV10's value.", "zero_point_term_to_add_eV": {"r²SCAN+rVV10": -0.03}}, {"quantity": "adsorption energy", "definition": "The energy of the path's start less that of the reactants apart. It's negative where the gas binds, before it reacts. Only places near the reacting sites were searched.", "eV": {"r²SCAN+rVV10": -1.12, "HSE06-D3(BJ)": -1.23, "rev-vdW-DF2": -0.88, "RPBE": 0.31}, "agreement": "The slab's 3 methods with dispersion agree on the sign, and span 0.35 eV, or 31% of r²SCAN+rVV10's value. RPBE, without dispersion, has the opposite sign to r²SCAN+rVV10."}, {"quantity": "reaction energy", "definition": "The energy of the path's end less that of the reactants apart. It's negative where the step releases energy. The product is the minimum in which this path ends, and may not be the lowest.", "eV": {"r²SCAN+rVV10": -0.31, "HSE06-D3(BJ)": -0.59, "rev-vdW-DF2": -0.11, "RPBE": 1.0}, "agreement": "The slab's 3 methods with dispersion agree on the sign, and span 0.48 eV, or 155% of r²SCAN+rVV10's value. RPBE, without dispersion, has the opposite sign to r²SCAN+rVV10."}], "notes": ["A separate search over sites and conformers found no product of this equation alone that lies more than 0.05 eV below this path's.", "No rate is given, since the barrier or the vibrations that were calculated don't support one."], "states": {"about": "All of these are r²SCAN+rVV10's, unless a key names another method. An atom's number is its place in the cell, and a bonded neighbour is any atom within about 1.3 times the sum of the covalent radii, which at a saddle can be a mere contact. Energies count from the surface before the step, with any arriving gas far away. An imaginary wavenumber is from DFT's curvature along a direction that the optimiser's model gave, so its size is a lower limit. A slab's gap and edges are those of the whole thin slab at its k-points, surface states and underside included, so they aren't the material's own. Those points omit Γ, so they can overstate even the slab's gap, and serve only to compare states. Where a molecule has no bound empty level, its LUMO is a state of its box. The dipole is the whole cell's, and is positive where its positive end is on top.", "in_order": [{"state": "the surface before the step", "is": "a minimum", "lengths_Å": {"As55–In49": 2.61}, "bonded_neighbours_Å": {"In49": "As43 2.60, As55 2.61, As59 2.61", "As55": "In51 2.61, In49 2.61, In40 2.66"}, "bader_charges_e": {"In49": 0.74, "As55": -0.68}, "gap_eV": {"r²SCAN+rVV10": 1.69, "HSE06-D3(BJ)": 2.0}, "band_edges_from_the_vacuum_eV": {"r²SCAN+rVV10": {"highest_filled": -5.4, "lowest_empty": -3.71}, "HSE06-D3(BJ)": {"highest_filled": -5.54, "lowest_empty": -3.54}}, "dipole_e_Å": 0.0}, {"state": "the arriving gas", "is": "a molecule of SiC₅H₁₅N", "lengths_Å": {"Si61–N75": 1.73}, "bonded_neighbours_Å": {"Si61": "N75 1.73, C66 1.87, C62 1.87, C70 1.88", "N75": "C76 1.45, C74 1.45, Si61 1.73"}, "bader_charges_e": {"Si61": 3.02, "N75": -1.51}, "homo_lumo_gap_eV": {"r²SCAN+rVV10": 4.76, "HSE06-D3(BJ)": 5.12}}, {"state": "the path's start", "is": "a minimum", "energy_eV": -1.12, "lengths_Å": {"Si61–As55": 4.07, "N75–In49": 2.41, "Si61–N75": 1.81, "As55–In49": 2.64}, "bonded_neighbours_Å": {"In49": "N75 2.41, As59 2.63, As55 2.64, As43 2.69", "As55": "In51 2.60, In40 2.63, In49 2.64", "Si61": "N75 1.81, C66 1.86, C62 1.86, C70 1.87", "N75": "C74 1.48, C76 1.48, Si61 1.81, In49 2.41"}, "bader_charges_e": {"In49": 0.9, "As55": -0.73, "Si61": 2.98, "N75": -1.45, "sum over the atoms from the gas": 0.05}, "gap_eV": {"r²SCAN+rVV10": 1.68, "HSE06-D3(BJ)": 2.0}, "dipole_e_Å": 0.67}, {"state": "the saddle", "is": "a saddle", "energy_eV": 0.51, "lengths_Å": {"Si61–As55": 2.62, "N75–In49": 2.26, "Si61–N75": 2.17, "As55–In49": 2.59}, "angles_deg": {"N75–Si61–As55": 77, "In49–As55–Si61": 85, "Si61–N75–In49": 106, "As55–In49–N75": 76}, "imaginary_wavenumber_per_cm": 76, "bonded_neighbours_Å": {"In49": "N75 2.26, As55 2.59, As59 2.62, As43 2.65", "As55": "In51 2.58, In49 2.59, In40 2.60, Si61 2.62", "Si61": "C66 1.88, C70 1.89, C62 1.93, N75 2.17, As55 2.62", "N75": "C76 1.47, C74 1.47, Si61 2.17, In49 2.26"}, "bader_charges_e": {"In49": 0.95, "As55": -0.88, "Si61": 2.68, "N75": -1.25, "sum over the atoms from the gas": -0.09}, "gap_eV": {"r²SCAN+rVV10": 1.59, "HSE06-D3(BJ)": 1.95}, "dipole_e_Å": 0.25}, {"state": "the path's end", "is": "a minimum", "energy_eV": -0.31, "lengths_Å": {"Si61–As55": 2.37, "N75–In49": 2.08, "Si61–N75": 4.07, "As55–In49": 2.72}, "bonded_neighbours_Å": {"In49": "N75 2.08, As59 2.62, As43 2.67, As55 2.72", "As55": "Si61 2.37, In51 2.62, In40 2.65, In49 2.72", "Si61": "C70 1.86, C66 1.87, C62 1.87, As55 2.37", "N75": "C74 1.44, C76 1.45, In49 2.08"}, "bader_charges_e": {"In49": 1.06, "As55": -1.07, "Si61": 2.72, "N75": -1.18, "sum over the atoms from the gas": -0.01}, "gap_eV": {"r²SCAN+rVV10": 1.17, "HSE06-D3(BJ)": 1.79}, "dipole_e_Å": 0.24}]}, "structures": {"about": "Positions in Å of the reacting groups and the atoms that hold them, with the vacuum along +z. The slab is periodic in its plane, so two bonded atoms may be printed a cell apart. The minima and saddles are r²SCAN+rVV10's.", "the path's start": "In40 6.44 2.97 12.75; As43 4.30 -1.46 12.87; In49 4.26 0.43 14.77; In51 8.59 0.46 14.39; As55 6.48 1.80 15.10; As59 2.07 1.86 15.08; Si61 4.65 0.13 18.33; C62 6.50 0.00 18.43; H63 6.83 -1.02 18.62; H64 6.99 0.36 17.52; H65 6.85 0.62 19.25; C66 4.07 1.90 18.26; H67 4.28 2.38 19.22; H68 3.00 1.98 18.07; H69 4.59 2.46 17.48; C70 3.91 -0.71 19.83; H71 2.83 -0.57 19.91; H72 4.36 -0.28 20.73; H73 4.12 -1.78 19.85; C74 4.85 -1.99 16.63; N75 4.07 -0.76 16.86; C76 2.64 -1.11 17.00; H77 5.88 -1.75 16.39; H78 4.42 -2.54 15.79; H79 4.83 -2.66 17.50; H80 2.06 -0.23 17.26; H81 2.50 -1.88 17.76; H82 2.26 -1.52 16.05", "the saddle": "In40 6.47 3.13 12.68; As43 4.27 -1.54 12.81; In49 4.19 0.30 14.71; In51 8.72 0.37 14.31; As55 6.46 1.56 14.75; As59 2.06 1.77 15.10; Si61 5.99 1.90 17.30; C62 7.31 3.30 17.17; H63 8.31 2.91 16.91; H64 7.02 4.02 16.40; H65 7.40 3.83 18.13; C66 4.47 2.97 17.55; H67 4.74 3.71 18.31; H68 3.55 2.48 17.86; H69 4.26 3.52 16.63; C70 6.70 1.10 18.86; H71 6.09 0.35 19.36; H72 6.89 1.91 19.57; H73 7.68 0.65 18.64; C74 5.81 -1.10 16.88; N75 4.92 0.07 16.84; C76 3.81 -0.18 17.77; H77 6.65 -0.96 16.19; H78 5.29 -2.01 16.59; H79 6.22 -1.26 17.89; H80 3.00 0.54 17.61; H81 4.14 -0.10 18.82; H82 3.41 -1.18 17.63", "the path's end": "In40 6.44 3.06 12.70; As43 4.29 -1.48 12.80; In49 4.02 0.09 14.94; In51 8.74 0.34 14.36; As55 6.39 1.42 14.78; As59 2.06 1.82 15.13; Si61 6.60 2.63 16.81; C62 7.77 4.08 16.59; H63 8.73 3.77 16.17; H64 7.29 4.80 15.93; H65 7.95 4.57 17.55; C66 4.91 3.28 17.25; H67 4.97 3.93 18.13; H68 4.22 2.46 17.48; H69 4.47 3.86 16.43; C70 7.22 1.44 18.09; H71 6.55 0.58 18.17; H72 7.27 1.92 19.07; H73 8.23 1.07 17.85; C74 5.19 -1.70 17.13; N75 4.22 -0.67 16.87; C76 3.02 -0.88 17.66; H77 6.09 -1.55 16.53; H78 4.82 -2.72 16.91; H79 5.49 -1.70 18.19; H80 2.29 -0.09 17.47; H81 3.26 -0.84 18.73; H82 2.54 -1.85 17.47"}, "run_times": ["search for the step's paths with the learned potential PET-MAD and D3(BJ) (82 atoms): 2,089 s on 16 vCPUs (Intel Xeon).", "first guesses at the step's saddles with the learned potential PET-MAD and D3(BJ) (82 atoms): 242 s on 16 vCPUs (Intel Xeon).", "searches for saddles and their ends with a learned potential, and not DFT, 3 runs (82 atoms): 4 to 171 s each on one shared H100.", "turning groups about their bonds, with no energies: 2 s on 4 vCPUs (AMD EPYC).", "relaxations with a learned potential, and not DFT, 2 runs (82 atoms): 14 to 48 s each on one shared H100.", "checks of the proposed structures with the learned potential PET-MAD and D3(BJ), 2 runs (82 atoms): 32 to 95 s each on 8 vCPUs (AMD EPYC).", "r²SCAN+rVV10 relaxation in our DFT code, with the learned potential PET-MAD choosing the steps, 9 runs (60 to 82 atoms): 49 to 397 s each on 16 vCPUs (AMD EPYC, Intel Xeon).", "r²SCAN+rVV10 single point in our DFT code, with a search for lower electronic states, 12 runs (60 to 82 atoms): 115 to 374 s each on 16 vCPUs (AMD EPYC, Intel Xeon).", "r²SCAN+rVV10 relaxation of a molecule in our DFT code, with the learned potential PET-MAD choosing the steps (22 atoms): 36 s on 8 vCPUs (AMD EPYC).", "r²SCAN+rVV10 single point of a molecule in our DFT code, with a search for lower electronic states (22 atoms): 35 s on 8 vCPUs (AMD EPYC).", "r²SCAN+rVV10 search for saddles and their ends in our DFT code, with the learned potential PET-MAD choosing the steps (82 atoms): 2,493 s on 16 vCPUs (AMD EPYC).", "search for the lowest product with the learned potential PET-MAD and D3(BJ) (82 atoms): 233 s on 16 vCPUs (AMD EPYC).", "rev-vdW-DF2 single point of a molecule in our DFT code, with a search for lower electronic states (22 atoms): 20 s on 8 vCPUs (AMD EPYC).", "RPBE single point of a molecule in our DFT code, with a search for lower electronic states (22 atoms): 12 s on 8 vCPUs (AMD EPYC).", "HSE06-D3(BJ) single point of a molecule in our DFT code, with a search for lower electronic states (22 atoms): 12 s on one H200.", "rev-vdW-DF2 single point in our DFT code, with a search for lower electronic states (60 atoms): 76 s on 16 vCPUs (AMD EPYC).", "RPBE single point in our DFT code, with a search for lower electronic states (60 atoms): 66 s on 16 vCPUs (AMD EPYC).", "HSE06-D3(BJ) single point in our DFT code, with a search for lower electronic states (60 atoms): 32 s on one H200.", "rev-vdW-DF2 single points on 3 structures in our DFT code, with a search for lower electronic states (82 atoms): 480 s on 16 vCPUs (Intel Xeon).", "RPBE single points on 3 structures in our DFT code, with a search for lower electronic states (82 atoms): 309 s on 16 vCPUs (AMD EPYC).", "HSE06-D3(BJ) single points on 3 structures in our DFT code, with a search for lower electronic states (82 atoms): 79 s on one H200.", "r²SCAN+rVV10 force constants by finite differences in our DFT code, 4 runs (60 to 82 atoms): 729 to 6,131 s each on 16 vCPUs (AMD EPYC, Intel Xeon).", "r²SCAN+rVV10 force constants by finite differences in our DFT code (22 atoms): 260 s on 8 vCPUs (AMD EPYC)."]}